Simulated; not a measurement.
{"formula": "MgTaPd2", "space_group": "P4/mmm", "property": "optical response and colour of a metal", "method": {"name": "r²SCAN", "program": "dft", "known_error": "In our tests on 21 metals, its reflectance near 633 nm missed the measured one by 4 percentage points in the median, but by 19 to 28 in copper, TiN and AuAl₂, and in an earlier test by 38 in VN."}, "notes": ["The spectrum is that of independent particles, without local fields or spin–orbit coupling. The free electrons' damping isn't calculated, but taken as 0.1 eV. The transitions between bands are smeared by 0.1 eV, and their lifetimes, which would smooth peaks and dips, are left out.", "A reflectance is a flat surface's at normal incidence, and the colour is that of its mirror reflection in daylight. They and ε are means over polarisations. The film is free-standing and has that mean ε, and the sunlight is AM1.5G. The sphere is far smaller than the wavelength, and a value for a range is a mean over photon energy. The dip is the lowest clear local minimum from 390 to 750 nm, and its place is only rough.", "The lowest plasmon is taken as the first energy at which ε₁ rises through zero with an ε₂ under 2, or under 5 if that zero is sharp. The strongest peak of energy loss can lie far higher. Over 8 eV ε₁ often grazes zero, so the plasmon can be many eV wide, and another zero could have counted. Its energy hasn't been tested against measurement."], "structure": {"cell": {"a": 2.89, "c": 7.572}, "sites": [["Mg", "1a", 0, 0, 0], ["Ta", "1b", 0, 0, 0.5], ["Pd", "2h", 0.5, 0.5, 0.2445]], "relaxed_in": "r²SCAN", "starting_structure": "a calculated one from the Alexandria database"}, "values": {"unscreened_plasma_energy_of_free_electrons_eV": 5.82, "least_unscreened_plasma_energy_over_polarisations_eV": 5.52, "polarisation_of_plasmon_and_onset": "none, as they are those of the mean ε", "lowest_plasmon_eV": 11.4, "interband_onset_eV": null, "reflectance_percent": {"450 nm": 44, "550 nm": 62, "633 nm": 62, "650 nm": 63}, "permittivity_at_633_nm": {"ε1": -7.8, "ε2": 17}, "dip_in_reflectance": {"wavelength_nm": 410, "reflectance_percent": 38}, "interband_ε2": {"0.5 eV": 36, "0.75 eV": 39, "1 eV": 40, "1.25 eV": 35, "1.5 eV": 25, "2 eV": 16, "3 eV": 9.5, "5 eV": 8.5}, "plasmonic_quality_−ε1/ε2_at_633_nm": 0.47, "colour_CIELAB": {"L*": 82, "a*": -5, "b*": 15, "C*": 16}, "sunlight_absorbed_by_an_opaque_piece_percent": 35, "daylight_through_a_10_nm_film_percent": 29, "width_of_hyperbolic_range_eV": 0.0, "absorption_of_a_small_sphere_in_water_um2_per_um3": {"400 to 700 nm": 22, "700 to 1350 nm": 4.2}, "mean_interband_ε2_from_800_to_2500_nm": 36}, "ground_state": {"method": "r²SCAN", "program": "dft", "energy_above_hull_meV_per_atom": 70, "magnetic_order": "none"}, "notes_on_the_results": {"notes": ["The free electrons' plasma energy is 5.82 eV (6.0 across c and 5.5 along c). The mean ε₁ first rises through zero at 2.87 eV, but with an ε₂ of 8.8 that is too damped to count as a plasmon. The lowest zero that is sharp, or has little loss, is the plasmon at 11.40 eV.", "Up to 8 eV, the mean ε₂ of the transitions between bands has a local peak of 13 at 3.3 eV. It is already over 1 at 0.3 eV, the lowest energy that is looked at, so no onset is given. A clear window, in which it stays under 1 just above the plasmon, is looked for only where the plasmon lies under 5 eV.", "At 633 nm, depending on the polarisation, it reflects 61% across c and 64% along c, a contrast of 3 points.", "Between 0.5 and 5 eV, a small sphere of it in water absorbs with its most prominent peak at 2.76 eV, where its cross-section for each volume is 33 μm² per μm³ and ε is −2.2 + 6.8i for the polarisation that absorbs most. By 5 eV that cross-section has risen further, to 58. The sphere's plasmon needs ε₁ near −3.5 and a small ε₂.", "From 3.30 eV to 3.73 eV, ε₁ is negative for one polarisation and positive for another, and that is the widest of several such stretches. But to count as hyperbolic it has to be larger in size than ε₂ in both, and no such range is 0.05 eV wide. Within that stretch it comes nearest at 3.48 eV, where ε is −2.2 + 12i across c and 2.6 + 10i along c."]}, "run_times": {"this_property": ["r²SCAN single point with independent-particle optics (4 atoms, 968 k-points, 484-point k-mesh for the optics, 66 bands, k·p interpolation between the k-points): 38 s on 4 vCPUs (AMD EPYC)."]}}